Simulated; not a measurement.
{"formula": "Cs2LiCr(CN)6", "space_group": "Fm-3m", "property": "refractive index and optical absorption", "method": {"name": "r²SCAN by independent particles, moved to HSE06's gap, without excitons, local fields, phonons or spin–orbit coupling", "program": "dft", "known_error": "We have no test on magnets, and in our tests on 54 other crystals with direct gaps over 1.2 eV, it missed the refractive index measured below the gap by 3% on average."}, "notes": ["In a magnet one shift for all transitions is crude, and those within an ion's own shell, which colour many such crystals, are missing. Its magnetic order, with its orbitals, has less symmetry than the given structure, and so adds to any difference between polarisations. Domains, or warmth, would average that part out.", "HSE06 can open a false gap in a magnetic chalcogenide, pnictide or intermetallic compound of V, Cr, Fe, Co or Ni that is really a metal, or make a real gap far too wide: in one of our tests three times the measured one.", "The onsets share the error of HSE06's gap. In our tests on 44 magnetic insulators of 3d metals, HSE06 missed the measured gap, mostly an edge of absorption, by 0.7 eV on average, and was usually too wide.", "The remaining notes are on the crystal's structure and ground state.", "r²SCAN can choose the wrong magnetic order, or give one to a crystal that really has none."], "caution": "Some of these results are doubtful; see the notes after them.", "values": {"refractive_index_at_long_wavelengths": 1.63, "electronic_permittivity": 2.64, "refractive_index_at_589_nm": 1.65, "abbe_number": 41, "onset_of_direct_absorption_at_1_per_μm_eV": 4.83, "onset_above_band_gap_eV": 0.28, "onset_of_direct_absorption_at_10_per_μm_eV": 4.87, "direct_absorption_at_589_nm_per_μm": 0, "efficiency_of_an_ideal_solar_cell_0.5_μm_thick_by_direct_absorption_percent": 0.0}, "structure": {"cell": {"a": 10.765}, "sites": [["Cs", "8c", 0.25, 0.25, 0.25], ["Li", "4a", 0, 0, 0], ["Cr", "4b", 0.5, 0.5, 0.5], ["C", "24e", 0.3106, 0, 0], ["N", "24e", 0.2026, 0, 0]], "relaxed_in": "r²SCAN", "starting_structure": "a calculated one from the Materials Project"}, "ground_state": {"method": "r²SCAN", "program": "dft", "energy_above_hull_meV_per_atom": 163, "magnetic_order": "antiferromagnetic"}, "notes_on_the_results": {"notes": ["Every transition is moved up by 1.78 eV, which makes the least direct gap 4.66 eV, as in HSE06. The band gap in HSE06 is 4.54 eV, and without phonons nothing is absorbed between the two.", "The transition across r²SCAN's least direct gap is forbidden or nearly so: its Kane energy 2|p|²/m is under 0.01 eV. The first transition at that point whose mean Kane energy is 1 eV or more lies 1.87 eV higher.", "Up to 12 eV, the mean ε₂, smoothed, has 6 peaks, of which the lowest in energy and the most prominent are 0.22 at 4.9 eV, 2.8 at 6.9 eV, 3.0 at 8.0 eV and 4.6 at 9.9 eV.", "The order of its spins splits polarisations that the given structure makes alike, so the spread of the onsets is unsure, and the birefringence may owe something to that order.", "The remaining notes are on the crystal's structure and ground state.", "Without a U, the gap in r²SCAN of a compound with moments on an open d shell can be several times too narrow."]}, "run_times": {"this_property": ["HSE06 single point with band energies (32 atoms, 18 k-points, bands at 4 k-points, spin-polarised): 57 s on 16 vCPUs (AMD EPYC).", "r²SCAN single point with independent-particle optics, 2 runs (32 atoms, 64 k-points, spin-polarised): 35 s (1 k-point for the optics, 67 empty bands) and 13 min (131 empty bands) on 16 vCPUs (AMD EPYC).", "Together these used 4.0 vCPU-hours."]}}